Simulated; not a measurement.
{"formula": "LiPaBr5", "space_group": "C2/c", "property": "altermagnetism and spin splitting", "method": {"name": "r²SCAN+rVV10", "program": "dft", "known_error": "Its classing of a given order agreed with a second analysis for all 137 antiferromagnets in our tests, and r²SCAN overstated the largest splitting by 40% in the one metal that we set against photoemission (Yang et al., arXiv:2405.12575)."}, "notes": ["These values belong to the calculated collinear order, which may well not be the real one, and another order would have others.", "The splittings leave out spin–orbit coupling, and are between each band and the same band of the other spin at its k-point. A mean splitting is over a mesh of 251 k-points that is skewed to keep off the planes where symmetry allows no splitting. Bands are paired in order of energy, which understates a splitting where they cross.", "The remaining notes are on the crystal's structure and ground state.", "Few compounds of Pa have been made, so a missing competing phase is likelier than usual.", "A partly filled 5f shell has several states in r²SCAN, and a calculation can end in one that is up to 0.1 eV per atom above the lowest, with another gap and another ranking of the magnetic orders.", "The moments on protactinium are the spins alone, without the orbital moment, which opposes the spin and is usually as large or larger. The real moments on protactinium, and their order, may be quite different, or they may vanish.", "r²SCAN puts the filled 5f levels of protactinium too high and the empty ones too low, so the real gap may be much wider than r²SCAN's, as it was by 1.5 to 2 eV in our tests of three dioxides.", "With spin–orbit coupling a gap in r²SCAN+rVV10 is usually too narrow, so it needn't be nearer the real one than the gap without.", "r²SCAN+rVV10 can choose the wrong magnetic order, or give one to a crystal that really has none."], "caution": "Some of these results are doubtful; see the notes after them.", "structure": {"cell": {"a": 10.777, "b": 9.48, "c": 10.776, "beta": 117.74}, "sites": [["Li", "4e", 0, 0.1416, 0.25], ["Pa", "4c", 0.25, 0.25, 0], ["Br", "4e", 0, 0.6734, 0.25], ["Br", "8f", 0.1153, 0.3163, 0.1567], ["Br", "8f", 0.1713, 0.0309, 0.4786]], "relaxed_in": "r²SCAN+rVV10", "starting_structure": "a calculated one from the Alexandria database"}, "values": {"is_altermagnet": true, "largest_spin_moment_within_a_sphere_μB": 0.97, "wave_type": "d", "mean_splitting_in_the_top_1_eV_of_filled_states_eV": 0.0, "mean_splitting_in_the_bottom_1_eV_of_empty_states_eV": 0.006, "largest_splitting_in_those_filled_states_eV": 0.001, "is_clearly_below_other_sorts_of_order": false, "best_other_order_less_best_altermagnet_meV_per_magnetic_atom": 0.0}, "ground_state": {"method": "r²SCAN+rVV10", "program": "dft", "energy_above_hull_meV_per_atom": 70, "magnetic_order": "antiferromagnetic"}, "notes_on_the_results": {"notes": ["In the calculated order, spins are opposed in all of the Pa–Pa pairs at 5.57 Å and in half at 7.18 Å. The real crystal's pattern can be another.", "It is an altermagnet, of d-wave type. No translation or inversion takes one spin's atoms to the other's, but a twofold rotation does. So the two spins' bands are split, with a sign that changes across two surfaces through Γ. Of the orders that were searched, the best that isn't an altermagnet lies within 0.5 meV per Pa of it, which is too close to rank. That compares the best order of each sort on the structure and k-points of the search's rougher runs, and so leaves out what each gains by relaxing. The two oppose about the same shares of the near pairs of spins, so a list of orders by those shares may show them as one. An order that alternates from cell to cell is no altermagnet. For each of the 5 distinct ways to double the cell, the one that is most like this order was also run, with no atom moved from this order's own relaxed structure. The lowest of those, which alternates across the (100) planes, lies within 0.5 meV per Pa of it, which is too close to rank. The energy that is given for the best other order counts the lowest of the doubled cells too."]}, "run_times": {"this_property": ["r²SCAN+rVV10 single point with band energies (14 atoms, 98 k-points, bands at 125 k-points, spin-polarised): 46 s on 16 vCPUs (Intel Xeon).", "r²SCAN+rVV10 single point, 6 runs (spin-polarised): from 29 s (14 atoms, 4×4×4 k-mesh) to 65 s (28 atoms, 32 k-points) on 16 vCPUs, summing to 4.6 min.", "Together these used 86 vCPU-minutes."]}}